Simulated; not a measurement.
{"formula": "NaH2I", "space_group": "Pmmn", "property": "effective masses", "method": {"name": "r²SCAN+rVV10 without spin–orbit coupling or phonons, as the bare bands' conductivity masses, averaged over each edge's carriers at 300 K", "program": "The DFT code and BoltzTraP2 26.3.1", "known_error": "In our tests against HSE06 with spin–orbit coupling, r²SCAN's mean masses were 8% off for the electrons of 12 semiconductors and 13% off for the holes of nine, which were mostly too light."}, "notes": ["The layers lie in the ab plane.", "A carrier's mass is the harmonic mean over directions.", "The distance to the next band is the least at one k-point, among the states within 0.1 eV of the edge.", "Spin–orbit coupling on its heavy atoms can change the masses markedly.", "Values are capped at 50 mₑ. A heavier mass is only rough, and the interpolation's noise can make it far too light.", "Coordinates of k are in the reciprocal axes of the conventional cell.", "The remaining notes are on the crystal's structure and ground state.", "The gap in r²SCAN+rVV10 is typically 20 to 30% too narrow, by our tests.", "With spin–orbit coupling a gap in r²SCAN+rVV10 is usually too narrow, so it needn't be nearer the real one than the gap without."], "caution": "Some of these results are doubtful; see the notes after them.", "structure": {"origin_choice": 2, "cell": {"a": 4.428, "b": 4.454, "c": 9.804}, "sites": [["Na", "2a", 0.25, 0.25, 0.1466], ["H", "4e", 0.25, 0.6665, 0.5146], ["I", "2a", 0.25, 0.25, 0.8248]], "relaxed_in": "r²SCAN+rVV10", "starting_structure": "a calculated one from the Alexandria database"}, "values": {"electron_mass_mₑ": 0.39, "electron_masses_by_direction_mₑ": {"along a": 0.33, "along b": 0.33, "along c": 0.59}, "electron_mass_within_layers_mₑ": 0.33, "electron_density_of_states_mass_mₑ": 0.4, "effective_density_of_conduction_states_at_300_K_per_cm3": 6.2e+18, "conduction_bottom_at": "zone-boundary point k = (0, 0, 0.5)", "distance_to_the_next_conduction_band_eV": 0.81, "hole_mass_mₑ": 1.4, "hole_masses_by_direction_mₑ": {"along a": 0.59, "along b": 2.1, "along c": "over 50"}, "hole_mass_within_layers_mₑ": 0.92, "hole_density_of_states_mass_mₑ": 8.2, "effective_density_of_valence_states_at_300_K_per_cm3": 5.9e+20, "valence_top_at": "near k = (0, 0.28, 0)", "distance_to_the_next_valence_band_eV": 0.0}, "ground_state": {"method": "r²SCAN+rVV10", "program": "dft", "energy_above_hull_meV_per_atom": 43, "magnetic_order": "none"}, "notes_on_the_results": {"notes": ["Holes, whose edge lies at a point near k = (0, 0.28, 0): 0.59 mₑ along a, 2.09 along b and 170 along c, with a harmonic mean of 1.38. Within the layers the mass runs from 0.59 mₑ along a to 2.09 along b, with a harmonic mean of 0.92. Their density-of-states mass, with all bands and valleys, is 8.17 mₑ. At the edge's own wavevector, the next band lies 0.21 eV lower. Among the states within 0.1 eV of the edge, that vertical distance falls to zero.", "With spin–orbit coupling the valence top is at Γ, so the holes' masses may differ from these.", "The remaining notes are on the crystal's structure and ground state.", "Another structure of this formula, one from Alexandria in space group P2_1/m, lies 13 meV per atom below the crystal."]}, "run_times": {"this_property": ["r²SCAN+rVV10 single point with band energies, 2 runs (8 atoms, 48 k-points): 6 s (bands at 1 k-point) and 9 s (bands at 64 k-points) on 4 vCPUs (Intel Xeon).", "r²SCAN+rVV10 single point with band energies, 5 runs (8 atoms, 48 k-points): from 6 s to 8 s (both of those: bands at 320 k-points) on 16 vCPUs (Intel Xeon), summing to 36 s.", "BoltzTraP2, band interpolation and Boltzmann transport (8 atoms, 7 bands, 809 irreducible k-points): 49 s on 4 vCPUs (AMD EPYC).", "Together these used 14 vCPU-minutes."]}}